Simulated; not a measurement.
{"formula": "C16H17ClO4", "space_group": "P-1", "property": "spin–orbit splittings at the band edges", "method": {"name": "r²SCAN with spin–orbit coupling", "program": "dft", "known_error": "In our tests on 11 semiconductors with no atom heavier than tellurium, r²SCAN's split-off energies were typically 5% under the measured ones (in Carrier and Wei, arXiv:cond-mat/0403409), while its gaps are usually too narrow, and its spin splittings have had only one test against measurement (Sakano et al., arXiv:1205.3005)."}, "notes": ["The bands, and so the gap, were made self-consistent with spin–orbit coupling, with no atom moved.", "The crystal has an inversion, which with time reversal keeps every level twofold, so no band's spins are split.", "Coordinates of k are in the reciprocal axes of the conventional cell.", "The remaining notes are on the crystal's structure and ground state.", "In a crystal of molecules, the gap in r²SCAN+rVV10 was typically 35 to 45% narrower than by G₀W₀ in our tests."], "structure": {"cell": {"a": 8.936, "b": 9.42, "c": 9.517, "alpha": 74.71, "beta": 72.57, "gamma": 74.08}, "sites": [["C", "2i", 0.0221, 0.1961, 0.3075], ["C", "2i", 0.092, 0.0501, 0.2834], ["C", "2i", 0.0936, 0.3167, 0.2244], ["C", "2i", 0.114, 0.5082, 0.6514], ["C", "2i", 0.1548, 0.2389, 0.791], ["C", "2i", 0.1651, 0.3425, 0.6556], ["C", "2i", 0.2096, 0.0852, 0.7942], ["C", "2i", 0.2313, 0.2891, 0.5217], ["C", "2i", 0.2349, 0.0232, 0.1748], ["C", "2i", 0.2392, 0.2856, 0.1183], ["C", "2i", 0.2545, 0.7568, 0.2291], ["C", "2i", 0.2768, 0.0339, 0.6592], ["C", "2i", 0.287, 0.1365, 0.5226], ["C", "2i", 0.3101, 0.1417, 0.093], ["C", "2i", 0.3398, 0.7806, 0.7866], ["C", "2i", 0.4432, 0.6952, 0.3739], ["H", "2i", 0.0339, 0.9595, 0.3519], ["H", "2i", 0.0876, 0.7865, 0.6055], ["H", "2i", 0.1024, 0.2785, 0.896], ["H", "2i", 0.1018, 0.5701, 0.5394], ["H", "2i", 0.1261, 0.7706, 0.2417], ["H", "2i", 0.2028, 0.5498, 0.6796], ["H", "2i", 0.2001, 0.0071, 0.901], ["H", "2i", 0.2193, 0.7724, 0.857], ["H", "2i", 0.2393, 0.3688, 0.4152], ["H", "2i", 0.3236, 0.6659, 0.169], ["H", "2i", 0.3381, 0.0945, 0.419], ["H", "2i", 0.4014, 0.6727, 0.7544], ["H", "2i", 0.4077, 0.8096, 0.8496], ["H", "2i", 0.4213, 0.1221, 0.008], ["H", "2i", 0.4486, 0.6599, 0.4909], ["H", "2i", 0.5115, 0.605, 0.3123], ["H", "2i", 0.4955, 0.7946, 0.324], ["O", "2i", 0.0358, 0.4618, 0.2406], ["O", "2i", 0.2781, 0.7279, 0.3726], ["O", "2i", 0.3107, 0.8862, 0.1359], ["O", "2i", 0.3331, 0.8865, 0.6501], ["Cl", "2i", 0.3322, 0.4328, 0.0139]], "relaxed_in": "r²SCAN+rVV10", "starting_structure": "a measured one from the Crystallography Open Database"}, "values": {"r²SCAN_gap_without_the_coupling_eV": 3.68, "r²SCAN_gap_with_the_coupling_eV": 3.68, "valence_top_at": "near k = (0.25, −0.37, 0.04)", "conduction_bottom_at": "near k = (0.31, −0.29, 0.02)", "valence_spin_splitting_meV": 0, "valence_spin_splitting_coefficient_α_eV_Å": 0, "conduction_spin_splitting_meV": 0, "conduction_spin_splitting_coefficient_α_eV_Å": 0}, "ground_state": {"method": "r²SCAN+rVV10", "program": "dft", "energy_above_hull_meV_per_atom": 243, "magnetic_order": "none"}, "notes_on_the_results": {"notes": ["Without the coupling, neither edge is a threefold level that lies clear of the other bands, so no split-off energy is given.", "The remaining notes are on the crystal's structure and ground state.", "Its volume ends 6% smaller than in the measured structure from which it began. The calculation leaves out thermal and zero-point expansion."]}, "run_times": {"this_property": ["r²SCAN single point, 2 runs (76 atoms): 17 s (18 k-points) and 72 s (60 k-points) on 16 vCPUs (Intel Xeon).", "r²SCAN single point with band energies, 3 runs (76 atoms, 18 k-points): from 14 s (bands at 24 k-points) to 54 s (bands at 69 k-points) on 16 vCPUs (Intel Xeon), summing to 99 s.", "r²SCAN+SOC single point with band energies (76 atoms, 18 k-points, with a search for the band edges over many further k-points): 66 s on 16 vCPUs (Intel Xeon).", "Together these used 68 vCPU-minutes."]}}